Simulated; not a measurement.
{"material": "amorphous SiO₂/largely crystalline HfO₂ with an oxide layer of 75% Gd and 25% Zr", "family": "dipole layers between amorphous silica and largely crystalline hafnia", "design": {"dopant": "Zr", "codopant": "Gd", "share": 75}, "added_cations_1e14_per_cm2": {"Gd": 5.44, "Zr": 1.81}, "method": "Learned potentials made this structure. NEP89 quenched the two films, and PET-MAD relaxed them, and then, with every mass set to 25 u, melted the middle of the stack at 5000 K, held it at 3200 K for 4.5 ps, cooled it to 1400 K in 9 ps and then to 100 K, and relaxed it. r²SCAN in VASP at 420 eV (PAW, Γ point, dipole correction) then relaxed it for up to 12 steps, towards 0.12 eV/Å. Atoms tagged 0 stayed where the potentials put them, and those tagged 2 moved as one body. A threshold shift is the vacuum step of a blank, which is the same stack with a layer of HfO₂, less this stack's. The learned potential is poor for open 4f shells, so it melted Y in place of Gd, and only the DFT relaxation tells the two apart. There Gd is trivalent, with its 4f electrons held in the core, so their levels are left out of the gap. Our DFT code has no PAW file of Eu, Gd or Yb with 4f in the core, so VASP calculated these cells. The undoped ones are our DFT code's.", "check_against_measurements": "This method missed its check: for six elements, differences between mean shifts were 0.32 V off, where 0.25 was allowed and predicting no change gives 0.44. That supports a large change's direction, and not its size. The other quantities are unchecked. Measured with Gd alone, in other stacks: about −0.35 V from a cap of unknown dose, though +0.11 V without the gate's silicon overlayer (Caraveo-Frescas et al., Applied Physics Letters, 2012). No measured shift was compared for Zr.", "limits": "There is no silicon channel, gate metal or fixed charge, and the layer was put at the interface by hand. The potentials have no explicit long-range electrostatics. PET-MAD's energies favour large dipoles more than r²SCAN's do, so it probably exaggerates differences between layers. The slab's free faces can set its gap. The melt's height is fixed by an assumed volume for each oxide, which the added thickness mostly repeats.", "note": "This is one small glass. Its step scatters from glass to glass by 0.6 to 1.2 V, depending on the layer, so only the mean of many is a prediction. A state's shares are of its weight inside VASP's PAW spheres, and another division would give other shares.", "zero_of_the_shifts": "The blank only adds HfO₂ to HfO₂, which should shift nothing, yet its vacuum step lies 0.26 ± 0.05 V from that of the stack with no layer, for an unknown cause. So the zero of these shifts is unsure by about that much, and those from the blank were mostly more negative than the measured ones. This layer's mean shift is negative from the blank and positive from the stack with no layer, so the calculation doesn't show which way it moves a threshold.", "threshold_shift_of_all_cells_V": {"mean": -0.244, "standard_error": 0.07, "cells": 128, "mean_from_the_stack_with_no_layer": 0.021}, "r2SCAN": {"vacuum_step_hafnia_less_silica_eV": -0.607, "slab_gap_eV": 4.147, "highest_filled_state_shares": {"Si": 0.0, "O": 0.9, "Hf": 0.09, "Zr": 0.0, "Gd": 0.01}, "lowest_empty_state_shares": {"Si": 0.0, "O": 0.15, "Hf": 0.84, "Zr": 0.01, "Gd": 0.01}, "threshold_shift_V": -1.535, "largest_force_left_eV_per_angstrom": 0.116, "dopants": {"Gd": {"effective_coordination_number": 5.16, "oxygen_bond_angstrom": 2.3, "share_of_its_oxygens_on_Si": 0.36, "share_of_its_oxygens_on_Hf": 0.71}, "Zr": {"effective_coordination_number": 5.37, "oxygen_bond_angstrom": 2.1, "share_of_its_oxygens_on_Si": 0.73, "share_of_its_oxygens_on_Hf": 0.27}}, "Si_O_Si_bridges": 41, "oxygens_on_one_Si": 14, "O_O_bonds": 0}, "structure_from_the_learned_potentials": {"cell_angstrom": [10.5, 10.5, 29.0], "elements": "Si Si O O O Si O Si Si O O Si O O Si O O O O O O Si O O Si Si Si Si O O O Si O O O O Si O Si O O O O O Si O O O Si O O Si O Si O O Si O O O Si O Si O O O O O Si O Si O Hf O Hf O O O O O O O O O Hf Hf Hf Hf O O O O O O O Hf Hf Hf O O O O O Hf Hf O O O O Hf O Hf O O O Hf O Hf Hf O Hf O O Hf O O O O Hf Hf Hf O Hf O O O O O Hf O Hf O O O O O O Zr Gd O O Gd O Gd O O O Zr Gd O Gd O O O Gd", "tags": "110100111011100001001011010000100110001000000011011111000101111100111011111111111121212121222112112221222221222212122122121212212121112121111222111111111111111111111", "positions_angstrom": [[10.247, 7.692, 12.083], [5.788, 7.559, 9.389], [6.332, 1.3, 5.066], [2.796, 4.762, 12.667], [5.314, 8.679, 8.273], [4.929, 1.329, 5.92], [6.584, 2.049, 10.07], [7.643, 3.274, 10.25], [0.706, 0.208, 12.074], [9.841, 3.925, 6.793], [7.159, 4.326, 11.39], [7.341, 0.289, 12.568], [0.969, 3.01, 11.583], [1.359, 10.039, 5.312], [8.41, 9.022, 7.26], [3.289, 8.158, 5.493], [5.456, 6.79, 6.289], [9.338, 7.839, 10.758], [3.045, 9.826, 7.505], [9.927, 9.384, 6.831], [4.58, 6.622, 9.874], [8.284, 3.799, 7.254], [0.292, 0.758, 10.574], [7.758, 1.743, 13.028], [10.483, 0.13, 5.958], [8.507, 8.568, 14.424], [7.74, 1.018, 5.84], [6.879, 6.454, 6.984], [4.402, 2.863, 6.0], [0.426, 1.409, 6.828], [1.96, 10.372, 15.206], [3.821, 6.833, 6.272], [3.861, 0.31, 5.229], [3.823, 4.304, 15.219], [5.833, 2.782, 15.724], [8.003, 7.577, 6.655], [0.567, 2.962, 7.219], [3.082, 6.84, 7.75], [0.166, 2.375, 10.31], [7.867, 2.301, 6.827], [8.279, 9.181, 8.852], [9.19, 0.723, 5.086], [6.716, 6.516, 8.603], [3.444, 5.372, 5.645], [4.472, 10.071, 8.279], [1.948, 3.514, 6.645], [5.786, 0.403, 12.019], [4.527, 0.122, 9.793], [2.856, 9.693, 5.875], [7.657, 9.473, 19.046], [9.126, 2.758, 10.778], [3.478, 5.832, 8.976], [6.635, 8.204, 10.6], [4.727, 3.061, 14.599], [8.104, 3.951, 8.846], [0.556, 2.949, 8.837], [3.469, 4.04, 6.595], [0.704, 9.049, 12.218], [7.447, 10.14, 6.622], [7.564, 9.7, 13.743], [6.584, 4.638, 12.925], [2.276, 0.559, 12.307], [2.291, 6.027, 11.748], [0.696, 6.392, 11.981], [3.98, 4.497, 8.1], [5.157, 0.792, 7.453], [2.368, 5.594, 10.141], [8.218, 10.178, 11.31], [5.29, 1.241, 10.704], [7.414, 4.981, 6.559], [8.124, 8.85, 10.404], [3.161, 7.258, 12.354], [4.396, 4.486, 17.255], [8.297, 5.576, 19.343], [8.126, 0.534, 19.993], [9.932, 5.641, 16.234], [3.95, 2.466, 17.812], [6.895, 7.307, 17.741], [0.575, 3.94, 18.651], [7.516, 7.704, 15.345], [4.08, 8.849, 17.7], [5.888, 10.337, 16.396], [2.397, 9.62, 23.926], [5.855, 3.063, 20.287], [2.395, 2.936, 22.4], [10.324, 3.77, 16.796], [5.894, 8.185, 22.406], [7.654, 7.492, 19.589], [4.145, 6.782, 21.92], [10.08, 0.265, 19.647], [9.396, 9.616, 23.93], [7.645, 9.304, 22.113], [2.394, 1.56, 23.873], [9.477, 8.169, 20.316], [10.361, 0.82, 13.319], [4.147, 0.271, 23.497], [0.068, 0.652, 15.505], [0.752, 1.982, 19.446], [2.395, 6.811, 23.875], [0.645, 9.304, 22.11], [0.648, 6.783, 21.919], [9.22, 7.582, 13.317], [0.645, 4.054, 22.107], [5.895, 2.937, 22.4], [7.646, 0.27, 23.498], [2.393, 4.369, 23.927], [7.644, 6.784, 21.919], [2.385, 2.978, 20.303], [4.144, 1.533, 21.916], [7.646, 5.52, 23.499], [0.648, 1.532, 21.914], [9.396, 2.936, 22.4], [9.257, 2.675, 20.209], [5.897, 4.365, 23.929], [0.965, 9.49, 17.48], [4.145, 5.52, 23.501], [7.647, 1.532, 21.916], [5.693, 8.33, 16.371], [0.646, 5.52, 23.498], [9.396, 6.807, 23.873], [0.664, 8.964, 19.385], [4.146, 4.054, 22.112], [0.663, 7.114, 18.503], [9.396, 8.186, 22.404], [3.207, 5.419, 18.408], [4.148, 9.306, 22.109], [9.395, 1.556, 23.869], [9.814, 9.121, 15.245], [2.396, 8.187, 22.403], [4.243, 9.029, 19.661], [0.646, 0.271, 23.496], [3.634, 1.971, 14.148], [4.166, 1.993, 19.766], [2.4, 0.513, 19.339], [5.895, 9.614, 23.934], [8.666, 0.956, 15.951], [9.396, 4.367, 23.927], [2.405, 8.285, 20.254], [6.973, 1.413, 16.671], [6.208, 4.487, 17.963], [7.604, 3.759, 19.275], [5.896, 1.554, 23.867], [7.646, 4.054, 22.11], [5.893, 6.806, 23.875], [4.151, 2.352, 10.986], [8.448, 3.558, 17.255], [5.114, 0.268, 19.694], [2.872, 2.656, 12.387], [1.545, 5.591, 19.71], [5.794, 7.981, 20.304], [7.329, 1.68, 18.609], [0.669, 7.561, 16.322], [0.074, 2.773, 15.034], [7.574, 5.622, 16.407], [0.778, 1.712, 17.317], [5.729, 5.975, 13.129], [7.831, 4.516, 13.966], [4.048, 6.309, 14.267], [2.868, 9.146, 13.634], [4.645, 8.321, 14.608], [9.39, 3.015, 13.212], [5.173, 6.204, 16.078], [5.432, 3.471, 13.198], [2.259, 7.234, 14.898], [2.845, 0.333, 17.148]]}, "structure_after_r2SCAN": {"cell_angstrom": [10.5, 10.5, 29.0], "elements": "Si Si O O O Si O Si Si O O Si O O Si O O O O O O Si O O Si Si Si Si O O O Si O O O O Si O Si O O O O O Si O O O Si O O Si O Si O O Si O O O Si O Si O O O O O Si O Si O Hf O Hf O O O O O O O O O Hf Hf Hf Hf O O O O O O O Hf Hf Hf O O O O O Hf Hf O O O O Hf O Hf O O O Hf O Hf Hf O Hf O O Hf O O O O Hf Hf Hf O Hf O O O O O Hf O Hf O O O O O O Zr Gd O O Gd O Gd O O O Zr Gd O Gd O O O Gd", "tags": "110100111011100001001011010000100110001000000011011111000101111100111011111111111121212121222112112221222221222212122122121212212121112121111222111111111111111111111", "positions_angstrom": [[10.277, 7.709, 12.033], [5.782, 7.554, 9.392], [6.332, 1.3, 5.066], [2.782, 4.778, 12.645], [5.314, 8.679, 8.273], [4.929, 1.329, 5.92], [6.548, 2.061, 10.047], [7.645, 3.249, 10.235], [0.723, 0.209, 12.017], [9.841, 3.925, 6.793], [7.202, 4.315, 11.372], [7.32, 0.312, 12.518], [0.949, 3.019, 11.569], [1.359, 10.039, 5.312], [8.41, 9.022, 7.26], [3.289, 8.158, 5.493], [5.456, 6.79, 6.289], [9.32, 7.842, 10.744], [3.045, 9.826, 7.505], [9.927, 9.384, 6.831], [4.576, 6.612, 9.862], [8.284, 3.799, 7.254], [0.321, 0.747, 10.512], [7.732, 1.77, 12.958], [10.483, 0.13, 5.958], [8.528, 8.61, 14.365], [7.74, 1.018, 5.84], [6.879, 6.454, 6.984], [4.402, 2.863, 6.0], [0.426, 1.409, 6.828], [1.985, 10.336, 15.078], [3.821, 6.833, 6.272], [3.861, 0.31, 5.229], [3.871, 4.31, 15.17], [5.906, 2.762, 15.638], [8.003, 7.577, 6.655], [0.567, 2.962, 7.219], [3.082, 6.84, 7.75], [0.166, 2.364, 10.294], [7.867, 2.301, 6.827], [8.279, 9.181, 8.852], [9.19, 0.723, 5.086], [6.716, 6.516, 8.603], [3.444, 5.372, 5.645], [4.472, 10.071, 8.279], [1.948, 3.514, 6.645], [5.747, 0.417, 12.0], [4.498, 0.136, 9.784], [2.856, 9.693, 5.875], [7.779, 9.508, 18.865], [9.115, 2.694, 10.735], [3.476, 5.825, 8.968], [6.623, 8.204, 10.602], [4.763, 3.056, 14.563], [8.104, 3.951, 8.846], [0.556, 2.949, 8.837], [3.469, 4.04, 6.595], [0.746, 9.052, 12.127], [7.447, 10.14, 6.622], [7.56, 9.703, 13.666], [6.581, 4.651, 12.876], [2.288, 0.602, 12.242], [2.286, 6.026, 11.703], [0.697, 6.393, 11.928], [3.98, 4.497, 8.1], [5.157, 0.792, 7.453], [2.356, 5.563, 10.107], [8.186, 10.213, 11.252], [5.251, 1.27, 10.691], [7.414, 4.981, 6.559], [8.107, 8.854, 10.398], [3.182, 7.262, 12.236], [4.474, 4.57, 17.184], [8.37, 5.611, 19.176], [8.246, 0.544, 19.848], [10.033, 5.63, 16.101], [4.017, 2.556, 17.692], [6.936, 7.325, 17.635], [0.685, 3.959, 18.494], [7.554, 7.706, 15.256], [4.152, 8.835, 17.567], [5.972, 10.344, 16.288], [2.497, 9.674, 23.752], [5.937, 3.082, 20.134], [2.494, 2.99, 22.226], [10.419, 3.768, 16.667], [5.994, 8.238, 22.232], [7.75, 7.527, 19.44], [4.245, 6.835, 21.746], [10.178, 0.308, 19.481], [9.496, 9.67, 23.757], [7.744, 9.357, 21.939], [2.494, 1.614, 23.699], [9.565, 8.228, 20.166], [10.354, 0.798, 13.246], [4.247, 0.324, 23.324], [0.138, 0.661, 15.436], [0.85, 2.015, 19.301], [2.495, 6.864, 23.702], [0.745, 9.357, 21.936], [0.748, 6.836, 21.745], [9.295, 7.621, 13.301], [0.745, 4.107, 21.934], [5.995, 2.99, 22.226], [7.746, 0.323, 23.325], [2.492, 4.422, 23.753], [7.743, 6.837, 21.746], [2.479, 3.025, 20.156], [4.244, 1.586, 21.742], [7.745, 5.574, 23.325], [0.747, 1.585, 21.741], [9.495, 2.989, 22.226], [9.363, 2.722, 20.06], [5.996, 4.418, 23.755], [1.04, 9.547, 17.35], [4.244, 5.574, 23.327], [7.746, 1.585, 21.742], [5.752, 8.33, 16.273], [0.746, 5.573, 23.324], [9.495, 6.86, 23.699], [0.747, 9.012, 19.235], [4.245, 4.108, 21.938], [0.722, 7.173, 18.365], [9.495, 8.239, 22.23], [3.323, 5.501, 18.363], [4.248, 9.36, 21.935], [9.495, 1.609, 23.695], [9.798, 9.191, 15.213], [2.496, 8.24, 22.229], [4.33, 9.026, 19.514], [0.746, 0.324, 23.322], [3.66, 1.954, 14.144], [4.24, 2.033, 19.619], [2.453, 0.596, 19.178], [5.994, 9.668, 23.76], [8.723, 1.062, 15.758], [9.496, 4.42, 23.753], [2.49, 8.355, 20.101], [7.055, 1.421, 16.57], [6.295, 4.489, 17.84], [7.695, 3.78, 19.144], [5.996, 1.608, 23.694], [7.746, 4.108, 21.936], [5.992, 6.859, 23.701], [4.109, 2.38, 10.964], [8.556, 3.555, 17.149], [5.12, 0.288, 19.451], [2.853, 2.672, 12.401], [1.584, 5.627, 19.616], [5.911, 8.05, 20.156], [7.427, 1.698, 18.497], [0.724, 7.605, 16.165], [0.218, 2.779, 14.91], [7.668, 5.607, 16.294], [0.828, 1.731, 17.186], [5.739, 6.003, 12.991], [7.805, 4.553, 13.951], [4.09, 6.306, 14.182], [3.011, 9.187, 13.486], [4.739, 8.318, 14.504], [9.393, 3.043, 13.183], [5.195, 6.232, 15.993], [5.427, 3.485, 13.147], [2.345, 7.244, 14.765], [2.992, 0.376, 16.991]]}, "run_times": ["melt and quench of 2 cells with the learned potential PET-MAD, 64 runs (165 atoms): 2,067 to 12,737 s each on 4 vCPUs (AMD EPYC, Intel Xeon).", "r²SCAN relaxation in VASP, 128 runs (165 atoms): 1,001 to 4,158 s each on 16 vCPUs (AMD EPYC, Intel Xeon).", "HSE06 single point in VASP, 4 runs (165 atoms): 1,374 to 1,859 s each on 16 vCPUs (AMD EPYC, Intel Xeon)."]}